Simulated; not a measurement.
{"formula": "ZrRuSb", "space_group": "F-43m", "property": "phonon spectrum", "method": {"name": "harmonic phonons by finite displacements in r²SCAN", "program": "The DFT code for the forces and phonopy 4.13 for the interpolation, with our own scripts for the force constants and sums", "known_error": "In our tests on crystals that r²SCAN makes metals without moments, the entropy at 298 K was typically 2% from the measured one and at worst 13% too low (13 crystals), the highest optical frequency at Γ, without any longitudinal shift, typically 4% and at worst 14% (14), and the zone's boundary wasn't tested."}, "notes": ["The force constants are from frozen waves at 6 distinct wavevectors, on a superlattice that is at least 12 Å across.", "The electrons are smeared by 0.15 eV, which weakens any anomaly that comes from the Fermi surface.", "The sums over the modes are given whether or not the crystal survives to each temperature, and leave out anharmonicity, thermal expansion and the electrons' part.", "The k-points can move a metal's low modes far: in our tests a denser mesh raised one by half in one metal, and made a large imaginary one real in another.", "An instability that the Fermi surface causes between the calculated wavevectors could be missed, as could a weak one to a uniform strain.", "The Debye temperature is that of a Debye spectrum with the same mean frequency, and can lie far from the usual one, which rests on the sound waves.", "The dispersion's lines are in the reciprocal axes of the conventional cell, and run from Γ up to the wave that doubles the primitive cell. A point with * is interpolated, which is least sure for the lowest branches, and can make a real mode imaginary.", "The values leave out spin–orbit coupling."], "structure": {"cell": {"a": 6.314}, "sites": [["Zr", "4a", 0, 0, 0], ["Ru", "4c", 0.25, 0.25, 0.25], ["Sb", "4b", 0.5, 0.5, 0.5]], "relaxed_in": "r²SCAN", "starting_structure": "a calculated one from the Materials Project"}, "values": {"has_imaginary_modes": false, "highest_frequency_cm-1": 208, "optical_frequencies_at_gamma_cm-1": [147, 147, 147, 185, 185, 185], "frequencies_at_zone_boundary_cm-1": {"L": [87, 87, 144, 148, 148, 151, 163, 163, 196], "X": [95, 98, 98, 132, 132, 179, 179, 196, 208]}, "dispersion_cm-1": {"(ζ, 0, 0)": {"ζ = 0": [0, 0, 0, 147, 147, 147, 185, 185, 185], "ζ = 1/4*": [26, 26, 63, 142, 144, 144, 178, 181, 181], "ζ = 1/2": [56, 56, 125, 131, 139, 139, 174, 177, 177], "ζ = 3/4*": [85, 85, 108, 134, 134, 177, 177, 177, 195], "ζ = 1": [95, 98, 98, 132, 132, 179, 179, 196, 208]}, "(ζ, ζ, 0)": {"ζ = 0": [0, 0, 0, 147, 147, 147, 185, 185, 185], "ζ = 1/4*": [35, 46, 83, 137, 140, 149, 174, 175, 183], "ζ = 1/2": [67, 91, 117, 145, 146, 156, 160, 175, 189], "ζ = 3/4*": [89, 103, 115, 120, 138, 173, 178, 189, 200], "ζ = 1": [95, 98, 98, 132, 132, 179, 179, 196, 208]}, "(ζ, ζ, ζ)": {"ζ = 0": [0, 0, 0, 147, 147, 147, 185, 185, 185], "ζ = 1/8*": [26, 26, 50, 144, 144, 146, 181, 181, 182], "ζ = 1/4*": [52, 52, 98, 141, 141, 145, 173, 173, 181], "ζ = 3/8*": [77, 77, 133, 145, 145, 148, 166, 166, 189], "ζ = 1/2": [87, 87, 144, 148, 148, 151, 163, 163, 196]}}, "density_of_states": {"bin_width_cm-1": 20, "percent_of_modes": [0, 1, 3, 7, 9, 11, 16, 14, 24, 14, 1]}, "mean_frequency_cm-1": 139, "mean_frequency_by_element_cm-1": {"Zr": 139, "Ru": 145, "Sb": 132}, "debye_temperature_of_the_mean_frequency_K": 266, "widest_gap_cm-1": 0, "zero_point_energy_meV_per_atom": 25.8, "vibrational_free_energy_meV_per_atom": {"50 K": 25, "100 K": 21, "200 K": -1, "298 K": -34, "600 K": -179, "1000 K": -431}, "vibrational_entropy_J_per_K_mol_atoms": {"50 K": 3.8, "100 K": 13.1, "200 K": 27.5, "298 K": 36.8, "600 K": 53.9, "1000 K": 66.6}, "isochoric_heat_capacity_J_per_K_mol_atoms": {"50 K": 8.5, "100 K": 17.9, "200 K": 22.8, "298 K": 24.0, "600 K": 24.7, "1000 K": 24.9}, "isochoric_specific_heat_at_298_K_J_per_g_K": 0.229, "mean_on_site_force_constant_N_per_m": {"Zr": 114, "Ru": 135, "Sb": 136}, "rms_displacement_along_one_axis_at_298_K_Å": {"Zr": 0.085, "Ru": 0.078, "Sb": 0.077}, "rms_displacement_along_one_axis_at_0_K_Å": {"Zr": 0.039, "Ru": 0.036, "Sb": 0.035}}, "ground_state": {"method": "r²SCAN", "program": "dft", "energy_above_hull_meV_per_atom": 60, "magnetic_order": "none"}, "notes_on_the_results": {"notes": ["The zone's boundary is listed only where a wave doubles the cell. The softest mode there has 43% of its kinetic energy on Ru, 35% on Sb and 22% on Zr, and moves the atoms mostly across the wavevector. Ru moves furthest.", "The spectrum has no gap wider than 6 cm⁻¹."]}, "run_times": {"this_property": ["r²SCAN single point (3 atoms, 3,456 k-points): 10 s on 4 vCPUs (AMD EPYC).", "r²SCAN single point, 14 runs: from 24 s (3 atoms, 3,456 k-points) to 96 s (12 atoms, 864 k-points) on 16 vCPUs, summing to 13 min.", "phonopy, phonon spectrum and thermal properties from given force constants (3 atoms): 2 s on 4 vCPUs (AMD EPYC).", "phonopy, phonon density of states from given force constants (3 atoms): 2 s on 4 vCPUs (AMD EPYC).", "phonopy, phonon dispersion from given force constants (3 atoms): 2 s on 4 vCPUs (AMD EPYC).", "Together these used 3.5 vCPU-hours."]}}